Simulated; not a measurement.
{"reaction": "Ca(OtBu)2 → Ca(OH)(OtBu) + Me2C=CH2", "what": "Loss of an alkene from OtBu in bis(tert-butoxo)calcium, in the gas", "ligands": {"OtBu": "tert-butoxo", "OH": "hydroxo"}, "about": "Each species is calculated as one uncharged molecule in vacuum, in its lowest form found, whatever its form in a real solid, liquid or vapour. Molecules are chosen to fill series, and some have never been made.", "series": ["Loss of an alkene from OtBu in M(OtBu)2, in the gas", "Loss of an alkene from X in CaX2, in the gas"], "method": {"program": "The DFT code, in Gaussian basis sets, with all electrons and scalar relativity (X2C).", "structures": "Shapes, conformers and spins were searched with the learned potential OrbMol-v2. The lowest few of each spin were then relaxed in PBE0-D3(BJ), which also gave the harmonic vibrations. That used x2c-TZVPPall on C and H, and the energies' basis on other atoms.", "energies": "Single points on those structures, each with a search for lower electronic states, in x2c-TZVPPall (quadruple zeta from K on) with added diffuse functions, and with no counterpoise correction. Open shells are unrestricted, and so is a singlet where that lowers it. Each species has the spin that is lowest in ωB97M-V, which is the main method. ωB97M(2) is a double hybrid.", "CCSD(T)": "On restricted Hartree–Fock orbitals, in x2c-TZVPPall, plus MP2's change on going to x2c-QZVPPall with added diffuse functions. Hf to Hg instead have cc-pwCVTZ-PP and cc-pwCVQZ-PP, with core potentials. The valence is correlated, with any shells just under it, and the rest is frozen. It isn't extrapolated to a complete basis.", "thermal_terms": "An ideal gas at 1 bar, of rigid rotors with PBE0-D3(BJ)'s unscaled harmonic vibrations. The entropy of modes under about 100 cm⁻¹ is damped by Grimme's formula. Only one conformer counts, so entropies and free energies of floppy molecules are rough. All the methods share these terms, and the spin–orbit shift.", "charges_and_bond_orders": "Intrinsic charges and spin populations come from the DFT code's own form of intrinsic atomic orbitals, and bond orders are Wiberg–Mayer indices in similar orbitals.", "spin_orbit_coupling": "Only degenerate radicals' first-order lowering is counted, from their PBE0 orbitals, or for a free atom from the DFT code's built-in PBE atom."}, "check_against_measurements": "This kind of step is unchecked, as the check had no such case. On 16 measured enthalpies of reductive elimination (of H2, CH4, SiH4 or a halogen, mostly from groups 13 and 14), ωB97M-V is off by a mean of 11 kJ/mol (3.7%), and passes the marks that were set beforehand.", "check_of_the_search": "Of 139 random reactions that were searched again, with 2.5 times the effort and other random starts, 0 of 263 species and 2 of 32 saddles came out over 4 kJ/mol lower. The largest fall in a barrier was 41 kJ/mol (13%). The reaction enthalpies moved by a mean of 0.1 kJ/mol (0.04%). That leaves out 1 whose repeat hadn't ended.", "products_less_reactants": {"enthalpy_at_298_K_kJ_per_mol": {"ωB97M-V": 61.5, "PBE0-D3(BJ)": 68.7, "r²SCAN-D4": 66.1, "ωB97M(2)": 65.4, "CCSD(T)": 64.5}, "agreement": "The 5 values agree on its sign. They span 7 kJ/mol, or 12% of ωB97M-V's.", "its_parts_kJ_per_mol": {"ωB97M-V electronic energy": 70.7, "spin–orbit shift": 0.0, "PBE0-D3(BJ) zero-point energy": -11.2, "heating to 298 K": 2.1}, "PBE0-D3(BJ)_entropy_at_298_K_J_per_mol_K": 171, "ωB97M-V_Gibbs_energy_at_1_bar_kJ_per_mol": {"298 K": 11, "500 K": -26, "700 K": -63}, "D3(BJ)_dispersion's_part_of_PBE0's_value_kJ_per_mol": 10.0}, "barrier": {"path": "One step, in the reactant's spin, in which a hydrogen moves from the alkyl group's second carbon to the ligand's donor atom, whose bond to that group breaks. No other mechanism was searched, and one may be faster.", "search": "It's the lowest found in 40 tries with the learned potential OrbMol-v2, refined in PBE0-D3(BJ). Only the potential's own saddle, which lies close by, was followed downhill to both sides.", "check_against_measurements": "This kind of step is unchecked, as the check had no such case. A check on 9 measured activation energies (of β-hydride elimination from alkyls of B, Al and Ga, and of the decay of SiH4, Si2H6 and GeH4) missed its marks, as only 5 gave a saddle in PBE0. With ωB97M-V added for such saddles, 9 of the same cases give one, and ωB97M-V is off by a mean of 10 kJ/mol (6.3%), and most on Si2H6, whose saddle lies under its products. Its changes between like molecules are 83% off, and too few are clear for a verdict.", "from_the_separate_reactants_to_the_saddle_without_tunnelling": {"enthalpy_at_298_K_kJ_per_mol": {"ωB97M-V": 261.6, "PBE0-D3(BJ)": 256.2, "r²SCAN-D4": 253.6, "ωB97M(2)": 265.9, "CCSD(T)": 263.7}, "agreement": "The 5 values agree on its sign. They span 12 kJ/mol, or 5% of ωB97M-V's.", "its_parts_kJ_per_mol": {"ωB97M-V electronic energy": 281.3, "spin–orbit shift": 0.0, "PBE0-D3(BJ) zero-point energy": -19.6, "heating to 298 K": -0.1}, "PBE0-D3(BJ)_entropy_at_298_K_J_per_mol_K": 0, "ωB97M-V_Gibbs_energy_at_1_bar_kJ_per_mol": {"298 K": 261, "500 K": 261, "700 K": 261}, "D3(BJ)_dispersion's_part_of_PBE0's_value_kJ_per_mol": -4.6}, "saddle_in_PBE0-D3(BJ)": {"imaginary_wavenumber_cm⁻¹": 1110, "breaking": [{"bond": "C–H", "length_Å": 1.636, "order": 0.34}, {"bond": "O–C", "length_Å": 1.535, "order": 0.79}], "forming": [{"bond": "O–H", "length_Å": 1.093, "order": 0.5}], "moving_hydrogen's_intrinsic_charge_e": 0.34, "centre's_intrinsic_charge_e": 1.88, "atoms_Å": "Ca 0.000 0.000 0.000; C 3.889 -1.212 -0.281; C 2.832 -1.694 0.710; C 2.602 -3.193 0.529; C 3.297 -1.413 2.137; O 1.638 -1.017 0.477; H 4.049 -0.138 -0.164; H 4.845 -1.720 -0.132; H 3.556 -1.401 -1.304; H 2.259 -3.398 -0.487; H 3.514 -3.767 0.706; H 1.837 -3.540 1.227; H 2.538 -1.745 2.849; H 3.453 -0.341 2.274; H 4.233 -1.928 2.366; C -2.128 2.106 0.717; C -2.437 1.445 -0.615; C -3.124 2.312 -1.605; C -3.049 0.068 -0.427; O -1.103 1.254 -1.349; H -1.463 1.517 1.384; H -1.656 3.075 0.555; H -3.043 2.252 1.292; H -1.614 1.893 -2.073; H -3.340 3.319 -1.250; H -3.996 1.858 -2.074; H -3.228 -0.399 -1.396; H -3.997 0.142 0.108; H -2.435 -0.634 0.175"}}, "rates": {"method": "Transition-state theory for this one path, with no tunnelling or recrossing. It's capped where the step or its reverse would outrun the collisions of hard spheres 5 Å across. It's the forward rate alone, in the high-pressure limit, so a small molecule at a reactor's pressure can be far slower, and a surface far faster. The rates aren't checked against measurements, and an error of 10 kJ/mol changes one 8-fold at 300 °C. The methods share their entropies, whose error can be tenfold too, and isn't in the spread.", "200 °C": {"log10_of_the_rate_per_s": {"ωB97M-V": -15.9, "PBE0-D3(BJ)": -15.3, "r²SCAN-D4": -15.0, "ωB97M(2)": -16.3, "CCSD(T)": -16.1}, "spread_across_methods_in_powers_of_ten": 1.4, "in_ωB97M-V": {"set_by": "the saddle", "ΔH_kJ_per_mol": 262, "log10_of_the_prefactor_of_exp(−ΔH/RT)_per_s": 13.0}}, "300 °C": {"log10_of_the_rate_per_s": {"ωB97M-V": -10.8, "PBE0-D3(BJ)": -10.3, "r²SCAN-D4": -10.0, "ωB97M(2)": -11.1, "CCSD(T)": -10.9}, "spread_across_methods_in_powers_of_ten": 1.1, "in_ωB97M-V": {"set_by": "the saddle", "ΔH_kJ_per_mol": 262, "log10_of_the_prefactor_of_exp(−ΔH/RT)_per_s": 13.1}}, "400 °C": {"log10_of_the_rate_per_s": {"ωB97M-V": -7.1, "PBE0-D3(BJ)": -6.7, "r²SCAN-D4": -6.5, "ωB97M(2)": -7.5, "CCSD(T)": -7.3}, "spread_across_methods_in_powers_of_ten": 1.0, "in_ωB97M-V": {"set_by": "the saddle", "ΔH_kJ_per_mol": 262, "log10_of_the_prefactor_of_exp(−ΔH/RT)_per_s": 13.2}}}, "species": [{"species": "Ca(OtBu)2", "name": "bis(tert-butoxo)calcium", "formula": "C8H18CaO2", "spin": "singlet", "starts_relaxed": {"by the learned potential": 32, "by DFT, until clearly higher": 2}, "in_PBE0-D3(BJ)": {"bonds_to_the_centre": [{"ligand": "OtBu", "count": 2, "distances_Å": {"Ca–O": 2.024}, "bond_order": 0.35, "relaxed_force_constant_N_per_m": 235, "ligand's_intrinsic_charge_e": -0.95}], "angles_degrees": {"O–Ca–O": [167]}, "centre's_charge_e": {"intrinsic": 1.9, "Bader": 1.63}, "dipole_moment_D": 1.17, "highest_filled_level_eV": -6.58, "orbital_gap_eV": 5.26, "zero_point_energy_kJ_per_mol": 654.2, "entropy_at_298_K_J_per_mol_K": 529, "strongest_harmonic_infrared_bands_[cm⁻¹,km/mol]": [[535, 203], [1048, 455], [1246, 525], [3033, 153], [3119, 441]], "atoms_Å": "Ca 0.000 0.000 0.000; C 4.073 -0.639 -0.533; C 3.134 -1.244 0.510; C 3.143 -2.767 0.383; C 3.602 -0.846 1.909; O 1.846 -0.771 0.302; H 4.065 0.450 -0.454; H 5.102 -0.986 -0.407; H 3.739 -0.912 -1.537; H 2.801 -3.059 -0.613; H 4.141 -3.184 0.540; H 2.467 -3.206 1.120; H 2.930 -1.268 2.660; H 3.589 0.241 2.010; H 4.615 -1.199 2.117; C -2.826 2.956 0.745; C -2.719 2.007 -0.448; C -2.527 2.818 -1.729; C -3.999 1.178 -0.556; O -1.635 1.161 -0.271; H -2.954 2.383 1.666; H -1.910 3.546 0.834; H -3.670 3.643 0.647; H -1.610 3.407 -1.663; H -3.362 3.501 -1.910; H -2.442 2.146 -2.586; H -3.926 0.491 -1.402; H -4.882 1.806 -0.698; H -4.138 0.589 0.353"}}, {"species": "Ca(OH)(OtBu)", "name": "(tert-butoxo)(hydroxo)calcium", "formula": "C4H10CaO2", "spin": "singlet", "starts_relaxed": {"by the learned potential": 32, "by DFT, until clearly higher": 1}, "in_PBE0-D3(BJ)": {"bonds_to_the_centre": [{"ligand": "OH", "count": 1, "distances_Å": {"Ca–O": 2.022}, "bond_order": 0.37, "relaxed_force_constant_N_per_m": 242, "ligand's_intrinsic_charge_e": -0.96}, {"ligand": "OtBu", "count": 1, "distances_Å": {"Ca–O": 2.027}, "bond_order": 0.35, "relaxed_force_constant_N_per_m": 235, "ligand's_intrinsic_charge_e": -0.95}], "angles_degrees": {"O–Ca–O": [175]}, "centre's_charge_e": {"intrinsic": 1.91, "Bader": 1.64}, "dipole_moment_D": 0.73, "highest_filled_level_eV": -6.65, "orbital_gap_eV": 5.41, "zero_point_energy_kJ_per_mol": 359.7, "entropy_at_298_K_J_per_mol_K": 410, "strongest_harmonic_infrared_bands_[cm⁻¹,km/mol]": [[421, 263], [598, 355], [1052, 177], [1257, 269], [3119, 218]], "atoms_Å": "Ca 0.000 0.000 0.000; O 0.238 1.647 -1.149; H 0.336 2.414 -1.701; C 0.113 -4.040 1.054; C -0.600 -2.875 1.740; C -2.105 -3.142 1.762; C -0.086 -2.735 3.172; O -0.348 -1.703 1.042; H -0.058 -4.987 1.572; H -0.243 -4.141 0.026; H 1.189 -3.853 1.026; H -2.481 -3.235 0.740; H -2.350 -4.058 2.303; H -2.622 -2.309 2.243; H -0.586 -1.899 3.666; H 0.988 -2.536 3.164; H -0.264 -3.638 3.761"}}, {"species": "Me2C=CH2", "name": "isobutene", "formula": "C4H8", "smiles": "C=C(C)C", "spin": "singlet"}], "run_times": ["search over shapes, conformers and spins, with the learned potential OrbMol-v2, 3 runs (12 to 29 atoms): 18 to 133 s each on 4 vCPUs (AMD EPYC, Intel Xeon).", "PBE0-D3(BJ) relaxations and vibrations, in the DFT code (29 atoms): 176 s on 16 vCPUs (AMD EPYC).", "single points in four functionals, with PBE0's charges and bond orders, in the DFT code, 2 runs (29 atoms): 99 to 155 s each on 16 vCPUs (AMD EPYC).", "PBE0-D3(BJ) relaxations and vibrations, in the DFT code (17 atoms): 100 s on 8 vCPUs (AMD EPYC).", "single points in four functionals, with PBE0's charges and bond orders, in the DFT code (17 atoms): 88 s on 8 vCPUs (AMD EPYC).", "PBE0-D3(BJ) relaxations and vibrations, in the DFT code (12 atoms): 16 s on 4 vCPUs (AMD EPYC).", "single points in four functionals, with PBE0's charges and bond orders, in the DFT code (12 atoms): 53 s on 4 vCPUs (AMD EPYC).", "CCSD(T) in a triple-zeta basis, and MP2 in a quadruple-zeta one, in the DFT code, 2 runs (29 atoms): 36 to 45 s each on one H200.", "CCSD(T) in a triple-zeta basis, and MP2 in a quadruple-zeta one, in the DFT code (17 atoms): 171 s on 16 vCPUs (AMD EPYC).", "CCSD(T) in a triple-zeta basis, and MP2 in a quadruple-zeta one, in the DFT code (12 atoms): 16 s on 8 vCPUs (AMD EPYC).", "search for the saddle point, with the learned potential OrbMol-v2 (29 atoms): 703 s on 4 vCPUs (AMD EPYC).", "PBE0-D3(BJ) saddle search and vibrations, in the DFT code (29 atoms): 141 s on 16 vCPUs (AMD EPYC)."]}